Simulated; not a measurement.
{"formula": "Sc4AsTe3", "space_group": "I4/mmm", "property": "orbital make-up of the electronic states", "method": {"name": "r²SCAN, with Löwdin's projections of the states", "program": "our DFT code", "known_error": "In our tests on 61 crystals, our DFT code and VASP agreed within 0.05 eV on a centre and 1 point on a share nine times in ten, but another choice of orbitals often changes a share by 10 to 60% of itself, and typically moves a centre by 0.1 eV, or by 0.3 for an early metal's d and 0.7 for a metal's p."}, "notes": ["Our DFT code projects the states on free atoms' orbitals, made orthogonal by Löwdin's method, and our own script averages over energy, so counts and shares are approximate.", "A shell's centre is the mean energy of the middle 80% of its filled states, over all its element's atoms, and its marks are the means around their 10% and 90% points. Its count includes its share of the bonds, so a formally empty shell has one too.", "Energies are from the Fermi level, and states are counted down to −17 eV. A shell may have gaps between its marks, so its centre is a mean and needn't be a level. Weight in a distant band can pull a mark far out, and the centre too.", "Densities of states are of both spins, and are converged to about 5%, except beside narrow peaks and in dips. Those at the Fermi level are averaged over about 0.1 eV, so beside a steep edge they take in its tail.", "The rest of the states lies in shells that aren't named, such as most elements' outer s, or in no orbital, as between the atoms. Most metals' empty p shells aren't projected on, so their neighbours' counts and shares take in part of that weight.", "The d shell of Sc is wide enough to take in part of the neighbours' states, so its weight in the filled states and at the Fermi level can be too high.", "These states are calculated without spin–orbit coupling, which would split Te 5p."], "caution": "The crystal's structure or ground state is in some doubt; see the notes after the results.", "values": {"filled_shells": {"Sc 3d": {"electrons_per_atom": 1.9, "centre_eV": -2.85, "lower_mark_eV": null, "upper_mark_eV": -0.2}, "As 4s": {"electrons_per_atom": 1.6, "centre_eV": -11.51, "lower_mark_eV": -11.6, "upper_mark_eV": -11.0}, "As 4p": {"electrons_per_atom": 4.1, "centre_eV": -3.39, "lower_mark_eV": -5.3, "upper_mark_eV": -2.6}, "Te 5s": {"electrons_per_atom": 1.7, "centre_eV": -12.87, "lower_mark_eV": -13.4, "upper_mark_eV": -12.1}, "Te 5p": {"electrons_per_atom": 4.7, "centre_eV": -4.52, "lower_mark_eV": -5.9, "upper_mark_eV": -3.1}}, "states_at_the_fermi_level_per_eV_per_atom": 0.49, "mean_states_per_eV_per_atom_in_ranges_from_the_fermi_level": {"−1.5 to 0 eV": 0.25, "−0.3 to 0 eV": 0.49, "0 to 0.3 eV": 0.53, "0 to 1.5 eV": 1.55}, "shares_at_the_fermi_level_percent": {"Sc 3d": 88, "Te 5p": 4, "As 4p": 1, "the rest": 7}, "states_at_the_fermi_level_per_eV_per_atom_of_its_element": {"Sc 3d": 0.85, "As 4s": 0.002, "As 4p": 0.047, "Te 5s": 0.005, "Te 5p": 0.05}}, "structure": {"cell": {"a": 5.769, "c": 11.734}, "sites": [["Sc", "4c", 0, 0.5, 0], ["Sc", "4e", 0, 0, 0.222], ["As", "2a", 0, 0, 0], ["Te", "2b", 0, 0, 0.5], ["Te", "4d", 0, 0.5, 0.25]], "relaxed_in": "r²SCAN", "starting_structure": "a calculated one from the Alexandria database"}, "ground_state": {"method": "r²SCAN", "program": "our DFT code", "energy_above_hull_meV_per_atom": 87, "magnetic_order": "none"}, "notes_on_the_results": {"notes": ["Part of Sc 3d lies far down, among the s bands, which pull its lower mark down to −7.6 eV, so that isn't given as a value.", "Within 1.5 eV of the Fermi level the density of states, per eV and atom and averaged over about 0.1 eV, is highest (2.89) at the upper end of that range. Unaveraged, it is under 0.002, as in a gap or a very light band, from about −1.69 to −1.39 eV.", "The remaining notes are on the crystal's structure and ground state.", "Another structure of this formula, one from Alexandria in space group Cmmm, lies 37 meV per atom below the crystal."]}, "run_times": {"this_property": ["Our DFT code, r²SCAN single point with density of states (8 atoms, 7×7×7 k-mesh, 13×13×13 k-mesh for the density of states): 17 s on 16 vCPUs (AMD EPYC)."]}}